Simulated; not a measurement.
{"formula": "Rb2Ni2PdS4", "space_group": "Fmmm", "property": "band gap", "method": {"name": "HSE06, without phonons or spin–orbit coupling, but for the values that name the coupling", "program": "dft", "known_error": "In our tests on eight compounds of Cr, Fe, Co or Ni without moments, HSE06's gap was always wider than the measured one, by 0.5 to 2.3 eV, about as much as it lay above plain r²SCAN's."}, "notes": ["HSE06's band edges were sought on its k-mesh, at points where the ground state's bands lie at or near their edges, and where its own levels pointed to a narrower gap. So a place that symmetry doesn't fix is usually taken from those bands, and is only rough.", "Coordinates of k are in the reciprocal axes of the conventional cell."], "structure": {"cell": {"a": 5.888, "b": 10.395, "c": 13.619}, "sites": [["Rb", "8i", 0, 0, 0.3392], ["Ni", "8e", 0.25, 0.25, 0], ["Pd", "4a", 0, 0, 0], ["S", "16m", 0, 0.1766, 0.1074]], "relaxed_in": "r²SCAN", "starting_structure": "a calculated one from the Open Quantum Materials Database"}, "values": {"band_gap_eV": 2.14, "gap_type": "indirect", "valence_top_at": "near k = (0.68, 0, 0)", "conduction_bottom_at": "near k = (0, 0.61, 1)", "least_direct_gap_eV": 2.43, "least_direct_gap_at": "near k = (0.2, 0.6, 1)", "band_gap_with_spin_orbit_eV": 2.13}, "ground_state": {"method": "r²SCAN", "program": "dft", "energy_above_hull_meV_per_atom": 9, "band_gap_eV": 1.14, "magnetic_order": "none"}, "notes_on_the_results": {"notes": ["The gap with spin–orbit coupling is HSE06's, less the 0.01 eV that the coupling takes from the gap in r²SCAN on this structure."]}, "run_times": {"this_property": ["HSE06 single point with band energies (9 atoms, 5×5×5 k-mesh, bands at 9 k-points): 15 s on 16 vCPUs (AMD EPYC).", "r²SCAN+SOC single point with band energies (9 atoms, 48 k-points, with a search for the band edges over many further k-points): 13 s on 16 vCPUs (Intel Xeon).", "Together these used 7.5 vCPU-minutes.", "Of these, the runs added for a study of the band edges with spin–orbit coupling (methods run: r²SCAN+SOC) used 3.5 vCPU-minutes.", "A calculation may also rest on runs that weren't added for it."]}}